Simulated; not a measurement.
{"formula": "RbTa(PO4)2", "space_group": "P-3", "property": "band gap", "method": {"name": "HSE06, without phonons or spin–orbit coupling, but for the values that name the coupling", "program": "dft"}, "notes": ["The change that spin–orbit coupling makes to the gap is from HSE06 made self-consistent with it."], "values": {"band_gap_eV": 5.38, "gap_type": "indirect", "valence_top_at": "A", "conduction_bottom_at": "M", "least_direct_gap_eV": 5.42, "least_direct_gap_at": "A", "band_gap_with_spin_orbit_eV": 5.27, "gap_type_with_spin_orbit": "indirect, but nearly direct", "least_direct_gap_with_spin_orbit_eV": 5.3}, "structure": {"cell": {"a": 5.052, "c": 8.55}, "sites": [["Rb", "1a", 0, 0, 0], ["Ta", "1b", 0, 0, 0.5], ["P", "2d", "1/3", "2/3", 0.2947], ["O", "2d", "1/3", "2/3", 0.122], ["O", "6g", 0.097, 0.352, 0.3659]], "relaxed_in": "r²SCAN", "starting_structure": "a calculated one from the Open Quantum Materials Database"}, "ground_state": {"method": "r²SCAN", "program": "dft", "energy_above_hull_meV_per_atom": 0, "band_gap_eV": 4.22, "band_gap_with_spin_orbit_eV": 4.11, "magnetic_order": "none"}, "notes_on_the_results": {"on_the_method": {"known_error": "In our tests on 35 oxides of early transition metals to which it gave over 4 eV, HSE06's gap was always wider than the measured one, mostly an edge of absorption, by 1.0 eV on average."}}, "run_times": {"this_property": ["HSE06 single point with band energies (12 atoms, 36 k-points, bands at 4 k-points): 9 s on 16 vCPUs (Intel Xeon).", "HSE06 single point (12 atoms, 32 k-points): 12 s on 16 vCPUs (Intel Xeon).", "HSE06+SOC single point (12 atoms, 32 k-points): 30 s on 16 vCPUs (AMD EPYC).", "Together these used 14 vCPU-minutes."]}}